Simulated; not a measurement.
{"material": "amorphous SiO₂/largely crystalline HfO₂ with an oxide layer of 50% Tm and 50% Zr", "family": "dipole layers between amorphous silica and largely crystalline hafnia", "design": {"dopant": "Tm", "codopant": "Zr", "share": 50}, "added_cations_1e14_per_cm2": {"Tm": 3.63, "Zr": 3.63}, "method": "Learned potentials made this structure. NEP89 quenched the two films, and PET-MAD relaxed them, and then, with every mass set to 25 u, melted the middle of the stack at 5000 K, held it at 3200 K for 4.5 ps, cooled it to 1400 K in 9 ps and then to 100 K, and relaxed it. r²SCAN in our DFT code at 500 eV (PAW, Γ point, dipole correction) then relaxed it for up to 12 steps, towards 0.12 eV/Å. Atoms tagged 0 stayed where the potentials put them, and those tagged 2 moved as one body. The undoped stacks' and crystalline oxides' values were calculated beforehand in our DFT code, with the same PAW files. A threshold shift is the vacuum step of a blank, which is the same stack with a layer of HfO₂, less this stack's. The learned potential is poor for open 4f shells, so it melted Lu in place of Tm, and only the DFT relaxation tells the two apart. There Tm is trivalent, with its 4f electrons held in the core, so their levels are left out of the gap.", "check_against_measurements": "This method missed its check: for six elements, differences between mean shifts were 0.32 V off, where 0.25 was allowed and predicting no change gives 0.44. That supports a large change's direction, and not its size. The other quantities are unchecked. No measured shift was compared for Tm. No measured shift was compared for Zr.", "limits": "There is no silicon channel, gate metal or fixed charge, and the layer was put at the interface by hand. The potentials have no explicit long-range electrostatics. PET-MAD's energies favour large dipoles more than r²SCAN's do, so it probably exaggerates differences between layers. The slab's free faces can set its gap. The melt's height is fixed by an assumed volume for each oxide, which the added thickness mostly repeats.", "note": "This is one small glass. Its step scatters from glass to glass by 0.6 to 1.2 V, depending on the layer, so only the mean of many is a prediction. A state's shares are as our DFT code divides it among the atoms, and another division would give other shares.", "caution": "Some of these results are doubtful; see the notes after them.", "zero_of_the_shifts": "The blank only adds HfO₂ to HfO₂, which should shift nothing, yet its vacuum step lies 0.26 ± 0.05 V from that of the stack with no layer, for an unknown cause. So the zero of these shifts is unsure by about that much, and those from the blank were mostly more negative than the measured ones. This layer's mean shift is negative from the blank and positive from the stack with no layer, so the calculation doesn't show which way it moves a threshold.", "threshold_shift_of_all_cells_V": {"mean": -0.135, "standard_error": 0.071, "cells": 128, "mean_from_the_stack_with_no_layer": 0.13}, "r2SCAN": {"vacuum_step_hafnia_less_silica_eV": -1.438, "slab_gap_eV": 4.269, "highest_filled_state_shares": {"Si": 0.0, "O": 0.95, "Hf": 0.05, "Zr": 0.0, "Tm": 0.0}, "lowest_empty_state_shares": {"Si": 0.0, "O": 0.4, "Hf": 0.58, "Zr": 0.01, "Tm": 0.0}, "threshold_shift_V": 0.171, "largest_force_left_eV_per_angstrom": 0.11, "dopants": {"Tm": {"effective_coordination_number": 5.18, "oxygen_bond_angstrom": 2.184, "share_of_its_oxygens_on_Si": 0.67, "share_of_its_oxygens_on_Hf": 0.43}, "Zr": {"effective_coordination_number": 5.84, "oxygen_bond_angstrom": 2.11, "share_of_its_oxygens_on_Si": 0.58, "share_of_its_oxygens_on_Hf": 0.5}}, "Si_O_Si_bridges": 37, "oxygens_on_one_Si": 22, "O_O_bonds": 0}, "structure_from_the_learned_potentials": {"cell_angstrom": [10.5, 10.5, 29.0], "elements": "Si O Si O O O O O O Si O O Si O O O Si O O O Si O O O Si O O O O O Si O Si Si Si Si Si Si O O O O O Si Si O O O Si O O Si O Si Si O O Si O Si O O O O Si O O O O O Si O O O O Hf O O O O Hf O O Hf O Hf Hf O O O O O Hf O Hf O Hf O Hf Hf Hf O Hf O Hf O Hf O Hf O O Hf O O Hf O Hf O O O O O O Hf Hf Hf Hf O O O O Hf O O O O O O O O O Hf O O O Zr O O Tm O Tm O Zr O O Tm Zr Zr O Tm O O O O O O", "tags": "1101011001111011100000001111101011110001110010010010100110011011100100011222211212221212111121121112121222112221121122111211122112222222111122121111111111111111111111", "positions_angstrom": [[9.638, 4.106, 13.032], [6.175, 5.921, 14.522], [9.562, 9.841, 6.526], [8.512, 7.731, 16.609], [8.583, 8.67, 5.918], [9.423, 3.372, 11.63], [8.7, 0.946, 12.577], [3.155, 3.699, 8.081], [9.185, 4.072, 5.821], [1.38, 3.68, 14.986], [4.294, 9.146, 10.093], [0.789, 6.47, 11.5], [7.495, 7.732, 9.808], [2.905, 9.26, 7.813], [1.925, 8.114, 9.96], [5.885, 2.8, 10.339], [2.839, 9.346, 9.422], [1.441, 1.63, 7.516], [7.373, 2.01, 6.0], [2.531, 6.176, 7.531], [7.741, 3.559, 6.452], [5.068, 5.57, 7.81], [2.299, 7.861, 5.59], [6.284, 1.317, 8.272], [1.846, 1.594, 10.652], [1.328, 2.868, 9.785], [8.929, 7.214, 10.472], [2.233, 5.074, 15.128], [5.194, 2.098, 12.906], [8.574, 0.166, 7.542], [5.6, 7.453, 14.652], [7.752, 3.458, 8.108], [2.249, 6.776, 10.816], [7.072, 2.392, 9.251], [4.761, 0.811, 13.783], [4.714, 2.879, 11.526], [7.122, 0.737, 7.015], [2.515, 6.272, 5.913], [0.587, 4.054, 7.536], [3.277, 2.134, 11.225], [0.433, 1.243, 11.4], [3.075, 5.68, 9.872], [2.121, 0.061, 5.612], [1.067, 1.28, 5.948], [9.207, 6.218, 16.592], [4.037, 5.784, 5.436], [10.129, 0.573, 5.613], [6.298, 6.691, 10.209], [3.575, 5.255, 8.365], [0.416, 9.106, 7.037], [4.524, 4.376, 12.025], [7.108, 8.424, 6.616], [9.216, 5.643, 12.759], [5.492, 5.781, 6.25], [1.964, 9.177, 6.487], [7.068, 8.999, 10.784], [10.347, 6.444, 15.468], [1.657, 3.068, 8.253], [7.347, 8.009, 8.176], [9.358, 1.776, 11.365], [4.584, 0.97, 15.492], [6.373, 9.893, 6.457], [3.378, 7.011, 11.973], [8.736, 3.394, 14.185], [9.75, 6.914, 11.879], [0.985, 2.749, 5.238], [1.237, 5.369, 5.365], [8.352, 1.728, 10.051], [6.233, 7.219, 5.984], [6.572, 4.59, 5.924], [0.334, 4.105, 5.936], [9.463, 8.174, 12.961], [0.581, 8.492, 16.796], [2.379, 8.141, 21.941], [0.616, 3.208, 23.756], [4.128, 7.027, 22.228], [5.873, 5.621, 21.742], [2.44, 2.448, 15.081], [2.361, 1.28, 17.692], [7.632, 0.401, 23.693], [5.84, 2.739, 19.554], [4.124, 3.212, 23.754], [0.622, 0.399, 23.699], [4.121, 1.776, 22.23], [4.844, 3.849, 15.496], [0.628, 7.024, 22.234], [9.353, 4.874, 19.701], [7.619, 3.21, 23.752], [0.831, 4.168, 19.668], [2.529, 3.864, 17.827], [0.636, 1.315, 19.81], [0.25, 3.257, 16.117], [9.37, 4.36, 23.329], [9.369, 9.198, 19.135], [5.886, 5.947, 19.688], [2.366, 0.364, 21.744], [10.045, 8.71, 15.027], [2.299, 6.683, 17.981], [9.13, 0.826, 19.22], [2.369, 4.359, 23.33], [2.725, 0.48, 19.549], [5.871, 2.892, 21.934], [0.477, 8.019, 18.734], [4.12, 5.651, 23.696], [0.617, 1.774, 22.227], [4.134, 8.46, 23.756], [7.618, 8.324, 18.298], [9.796, 6.17, 18.146], [5.872, 4.361, 23.324], [7.627, 8.46, 23.754], [5.878, 8.144, 21.933], [3.837, 8.276, 18.383], [0.706, 6.663, 20.173], [9.37, 5.62, 21.749], [2.524, 5.285, 19.484], [3.996, 6.885, 20.071], [9.38, 9.612, 23.325], [9.381, 8.142, 21.941], [4.532, 4.449, 19.455], [5.471, 2.25, 17.734], [7.684, 7.007, 19.994], [0.632, 8.457, 23.762], [1.483, 8.407, 14.421], [3.814, 2.673, 16.697], [0.773, 2.709, 18.118], [7.623, 1.776, 22.223], [5.88, 9.609, 23.324], [9.352, 3.06, 18.853], [5.766, 7.387, 18.226], [5.875, 0.367, 21.742], [7.618, 5.653, 23.701], [7.627, 7.027, 22.229], [4.124, 0.401, 23.698], [2.369, 2.888, 21.944], [9.376, 0.367, 21.738], [2.364, 5.616, 21.746], [9.842, 1.128, 17.35], [3.997, 7.06, 14.813], [3.452, 0.002, 13.41], [8.406, 10.039, 15.078], [0.622, 5.649, 23.706], [2.379, 9.61, 23.33], [7.295, 10.208, 17.922], [9.37, 2.894, 21.936], [7.217, 4.395, 19.586], [5.125, 7.838, 11.298], [0.308, 0.169, 14.887], [4.079, 1.876, 20.165], [6.985, 4.017, 15.289], [0.667, 3.805, 13.535], [7.728, 9.626, 12.741], [7.451, 1.878, 15.848], [6.534, 0.058, 15.992], [2.201, 0.254, 9.846], [5.941, 8.064, 13.154], [2.395, 10.36, 15.216], [9.375, 1.548, 15.344], [2.097, 7.131, 15.787], [6.171, 0.031, 13.881], [4.116, 5.087, 13.92], [4.38, 10.005, 18.985], [7.498, 1.633, 20.081], [2.029, 9.088, 19.274], [8.118, 5.077, 16.596], [3.21, 8.782, 16.564], [6.054, 8.538, 15.76]]}, "structure_after_r2SCAN": {"cell_angstrom": [10.5, 10.5, 29.0], "elements": "Si O Si O O O O O O Si O O Si O O O Si O O O Si O O O Si O O O O O Si O Si Si Si Si Si Si O O O O O Si Si O O O Si O O Si O Si Si O O Si O Si O O O O Si O O O O O Si O O O O Hf O O O O Hf O O Hf O Hf Hf O O O O O Hf O Hf O Hf O Hf Hf Hf O Hf O Hf O Hf O Hf O O Hf O O Hf O Hf O O O O O O Hf Hf Hf Hf O O O O Hf O O O O O O O O O Hf O O O Zr O O Tm O Tm O Zr O O Tm Zr Zr O Tm O O O O O O", "tags": "1101011001111011100000001111101011110001110010010010100110011011100100011222211212221212111121121112121222112221121122111211122112222222111122121111111111111111111111", "positions_angstrom": [[9.812, 4.191, 12.756], [6.416, 6.026, 14.421], [9.562, 9.841, 6.526], [8.703, 7.66, 16.208], [8.583, 8.67, 5.918], [9.557, 3.437, 11.365], [8.861, 1.114, 12.606], [3.155, 3.699, 8.081], [9.185, 4.072, 5.821], [1.578, 3.709, 14.647], [4.419, 9.18, 10.01], [0.883, 6.488, 11.418], [7.564, 7.754, 9.772], [2.905, 9.26, 7.813], [2.021, 8.193, 9.996], [5.952, 2.839, 10.28], [2.938, 9.394, 9.411], [1.441, 1.63, 7.516], [7.373, 2.01, 6.0], [2.531, 6.176, 7.531], [7.741, 3.559, 6.452], [5.068, 5.57, 7.81], [2.299, 7.861, 5.59], [6.284, 1.317, 8.272], [1.931, 1.636, 10.633], [1.35, 2.896, 9.787], [9.039, 7.24, 10.304], [2.413, 5.106, 14.836], [5.277, 2.243, 12.819], [8.574, 0.166, 7.542], [5.815, 7.544, 14.572], [7.752, 3.458, 8.108], [2.35, 6.827, 10.797], [7.11, 2.378, 9.224], [4.887, 0.862, 13.563], [4.783, 2.981, 11.428], [7.122, 0.737, 7.015], [2.515, 6.272, 5.913], [0.587, 4.054, 7.536], [3.334, 2.247, 11.194], [0.506, 1.229, 11.342], [3.109, 5.703, 9.86], [2.121, 0.061, 5.612], [1.067, 1.28, 5.948], [9.452, 6.176, 16.23], [4.037, 5.784, 5.436], [10.129, 0.573, 5.613], [6.385, 6.726, 10.244], [3.575, 5.255, 8.365], [0.416, 9.106, 7.037], [4.664, 4.501, 11.852], [7.108, 8.424, 6.616], [9.273, 5.693, 12.544], [5.492, 5.781, 6.25], [1.964, 9.177, 6.487], [7.182, 9.052, 10.702], [10.56, 6.408, 15.088], [1.657, 3.068, 8.253], [7.347, 8.009, 8.176], [9.459, 1.827, 11.27], [4.636, 0.973, 15.234], [6.373, 9.893, 6.457], [3.495, 7.056, 11.938], [8.935, 3.468, 13.904], [9.845, 6.965, 11.708], [0.985, 2.749, 5.238], [1.237, 5.369, 5.365], [8.367, 1.663, 10.039], [6.233, 7.219, 5.984], [6.572, 4.59, 5.924], [0.334, 4.105, 5.936], [9.571, 8.236, 12.745], [0.743, 8.476, 16.462], [2.565, 7.949, 21.489], [0.802, 3.015, 23.304], [4.314, 6.835, 21.775], [6.06, 5.428, 21.29], [2.702, 2.536, 14.722], [2.532, 1.18, 17.241], [7.818, 0.208, 23.24], [6.035, 2.554, 19.127], [4.31, 3.019, 23.302], [0.809, 0.206, 23.246], [4.308, 1.584, 21.777], [5.077, 3.892, 15.368], [0.814, 6.832, 21.782], [9.458, 4.758, 19.221], [7.806, 3.018, 23.3], [0.926, 4.059, 19.265], [2.595, 3.784, 17.442], [0.83, 1.179, 19.38], [0.437, 3.192, 15.713], [9.557, 4.168, 22.877], [9.496, 9.043, 18.745], [6.048, 5.758, 19.22], [2.553, 0.172, 21.292], [10.198, 8.767, 14.736], [2.466, 6.606, 17.568], [9.269, 0.66, 18.744], [2.556, 4.167, 22.877], [2.884, 0.357, 19.098], [6.058, 2.7, 21.482], [0.632, 7.943, 18.378], [4.307, 5.459, 23.243], [0.804, 1.582, 21.775], [4.32, 8.267, 23.304], [7.712, 8.244, 17.83], [10.094, 6.111, 17.744], [6.059, 4.169, 22.871], [7.814, 8.268, 23.302], [6.065, 7.952, 21.48], [4.009, 8.159, 18.0], [0.961, 6.545, 19.749], [9.557, 5.428, 21.296], [2.615, 5.181, 19.04], [4.174, 6.677, 19.644], [9.567, 9.42, 22.873], [9.568, 7.95, 21.488], [4.748, 4.259, 18.798], [5.692, 1.881, 17.323], [7.883, 6.799, 19.488], [0.819, 8.264, 23.309], [1.64, 8.445, 14.092], [3.989, 2.659, 16.431], [0.88, 2.585, 17.716], [7.81, 1.584, 21.771], [6.067, 9.417, 22.872], [9.471, 2.939, 18.404], [5.913, 7.242, 17.829], [6.062, 0.175, 21.29], [7.805, 5.46, 23.249], [7.814, 6.835, 21.776], [4.311, 0.208, 23.245], [2.555, 2.696, 21.492], [9.563, 0.174, 21.285], [2.55, 5.424, 21.294], [10.044, 1.025, 16.932], [4.223, 7.115, 14.656], [3.657, -0.018, 13.103], [8.554, 10.061, 14.827], [0.808, 5.457, 23.254], [2.566, 9.417, 22.877], [7.562, 10.197, 17.626], [9.556, 2.702, 21.483], [7.37, 4.206, 19.177], [5.219, 7.915, 11.28], [0.478, 0.182, 14.509], [4.243, 1.756, 19.718], [7.199, 4.06, 15.014], [0.859, 3.883, 13.195], [7.85, 9.713, 12.63], [7.657, 1.947, 15.552], [6.608, 0.272, 15.868], [2.345, 0.324, 9.822], [6.145, 8.188, 13.088], [2.541, 10.372, 14.944], [9.518, 1.534, 14.86], [2.23, 7.155, 15.441], [6.33, 0.176, 13.728], [4.338, 5.142, 13.786], [4.578, 9.883, 18.585], [7.677, 1.486, 19.662], [2.223, 8.965, 18.915], [8.371, 5.024, 16.362], [3.322, 8.795, 16.259], [6.256, 8.643, 15.695]]}, "notes_on_the_results": {"known_limit": "Where our DFT code holds a lanthanide's 4f shell in the core, it uses pslibrary's PAW files with an added f projector. That projector was set by agreement with VASP, so a repeat in VASP isn't wholly independent. "}, "run_times": ["melt and quench of 2 cells with the learned potential PET-MAD, 64 runs (166 atoms): 2,627 to 6,850 s each on 4 vCPUs (AMD EPYC, Intel Xeon).", "r²SCAN relaxation in our DFT code, 128 runs (166 atoms): 137 to 1,995 s each on 16 vCPUs (AMD EPYC, Intel Xeon).", "HSE06 single point in our DFT code, 4 runs (166 atoms): 693 to 1,357 s each on 16 vCPUs (AMD EPYC, Intel Xeon)."]}